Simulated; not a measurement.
{"formula": "Cd3Tl2Sb3", "space_group": "C2/m", "property": "surface energy and band edges", "of": {"face": "(0 1 0)", "termination": "Cd3Tl2Sb3, with Cd3Tl2Sb3 at 2.45 Å beneath it as cut"}, "method": {"name": "r²SCAN+rVV10 on a slab", "program": "dft", "known_error": "In our r²SCAN tests on ten faces, ionisation energies were 0.8 eV too low on average and up to 1.7 (MgO and ZnO), and seven faces' affinities 0.4 eV off on average and up to 1.2; the surface energy is untested."}, "notes": ["The slab is bare and stoichiometric. A learned potential (PET-OMat) chose its cut and starting positions, from which r²SCAN+rVV10 relaxed it, with its middle held. A reconstruction may have been missed.", "The remaining notes are on the crystal's structure and ground state.", "The ground state's band edges weren't searched for again with spin–orbit coupling, so its gap with that may be too wide. The ground state's two gaps alone don't show whether spin–orbit coupling has inverted the bands.", "With spin–orbit coupling a gap in r²SCAN+rVV10 is usually too narrow, unless the bands are inverted, so it needn't be nearer the real one than the gap without."], "caution": "Some of these results are doubtful; see the notes after them.", "structure": {"cell": {"a": 17.326, "b": 4.898, "c": 11.945, "beta": 112.95}, "sites": [["Cd", "4i", 0.0542, 0, 0.2746], ["Cd", "4i", 0.366, 0, 0.3383], ["Cd", "4i", 0.3948, 0, 0.9283], ["Tl", "4i", 0.1791, 0, 0.891], ["Tl", "4i", 0.3111, 0, 0.6077], ["Sb", "4i", 0.0876, 0, 0.5299], ["Sb", "4i", 0.19, 0, 0.1862], ["Sb", "4i", 0.4661, 0, 0.186]], "relaxed_in": "r²SCAN+rVV10", "starting_structure": "a calculated one from the Materials Project", "slab": {"atoms": 128, "thickness_A": 19.6, "surface_cell": {"a": 11.94, "b": 16.78, "gamma": 108.0}}}, "values": {"surface_energy_J_per_m2": 0.52, "ionisation_energy_eV": 4.49, "electron_affinity_eV": 4.22, "gap_at_face_eV": 0.27, "tensile_surface_stress_averaged_over_directions_N_per_m": 0.4, "outer_atoms_move_out_from_slab_middle_A": {"Cd": {"least": -0.6, "greatest": -0.14}, "Tl": -0.1, "Sb": {"least": 0.03, "greatest": 0.38}}}, "ground_state": {"method": "r²SCAN+rVV10", "program": "dft", "energy_above_hull_meV_per_atom": 0, "magnetic_order": "none"}, "notes_on_the_results": {"notes": ["HSE06 wasn't run on this slab, and so gives no band edges, but it gives the crystal a gap of 0.40 eV.", "The cut breaks 6.3 Cd–Sb (2.85 to 2.91 Å) and 6.3 Tl–Sb (3.37 to 3.69 Å) bonds per nm², besides 4.2 Cd–Tl (3.30 to 3.53 Å) and 2.1 Tl–Tl (3.59 to 3.72 Å) contacts, for the two new faces together.", "The values leave out spin–orbit coupling, which takes the crystal's gap from 0.27 to 0.09 eV, and can move both band edges. If it inverts the bands, the real face may have states that cross the gap.", "The remaining notes are on the crystal's structure and ground state.", "In r²SCAN+rVV10, a gap as narrow as this crystal's is often half the real one, or less."]}, "run_times": {"this_property": ["The learned potential PET-OMat, first guess at the structure, which DFT may not use (16 atoms): 7 s on 4 vCPUs (AMD EPYC).", "The learned potential PET-OMat, screening and relaxations of candidate slabs, 3 runs (at most 128 atoms): from 91 s (1 face) to 9.4 min (15 faces) on 16 vCPUs (AMD EPYC), summing to 14 min.", "r²SCAN+rVV10 relaxation in a fixed cell, 9 runs (cell with vacuum): from 50 s (32 atoms, 10 k-points, 5 steps) to 12 min (128 atoms, 4 k-points, 6 steps) on 16 vCPUs (Intel Xeon), summing to 29 min.", "r²SCAN+rVV10 single point, 14 runs: from 21 s (32 atoms, 8 k-points, cell with vacuum) to 3.0 min (128 atoms, 6 k-points, cell with vacuum) on 16 vCPUs (Intel Xeon), summing to 17 min.", "r²SCAN+rVV10 single point with band energies, 4 runs: from 16 s (16 atoms, 48 k-points, bands at 1 k-point) to 26 min (128 atoms, 6 k-points, bands at 14 k-points, cell with vacuum) on 16 vCPUs (Intel Xeon), summing to 31 min.", "r²SCAN+rVV10 single point with band energies (16 atoms, 36 k-points, bands at 1 k-point): 95 s on 4 vCPUs (Intel Xeon).", "HSE06 single point with band energies (16 atoms, 36 k-points, bands at 11 k-points): 67 s on 32 vCPUs (Intel Xeon).", "HSE06 single point with band energies, 3 runs (16 atoms, 36 k-points): from 45 s (bands at 10 k-points) to 57 s (bands at 11 k-points) on 32 vCPUs (AMD EPYC), summing to 2.5 min.", "HSE06 single point, 2 runs (32 atoms, 8 k-points, cell with vacuum): 3.3 to 4.8 min each on 16 vCPUs (Intel Xeon).", "Together these used 28 vCPU-hours.", "These runs were for 4 cuts of its faces together."]}}